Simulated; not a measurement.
{"formula": "GaAlSb2", "space_group": "I-42d", "property": "band gap", "method": {"name": "HSE06, without phonons or spin–orbit coupling, but for the values that name the coupling", "program": "dft", "known_error": "In our tests on 150 semiconductors to which it gave 1 to 4 eV, HSE06 missed the measured gap by 0.3 eV on average, and was up to about 1 eV too narrow in ionic ones."}, "notes": ["The change that spin–orbit coupling makes to the gap is from HSE06 made self-consistent with it.", "In our tests on 16 gaps under 4 eV, HSE06 with the coupling was 0.2 eV narrower than measured on average, and it can be 1 eV narrower in an ionic crystal.", "Coordinates of k are in the reciprocal axes of the conventional cell."], "values": {"band_gap_eV": 1.42, "gap_type": "indirect", "valence_top_at": "Γ", "conduction_bottom_at": "zone-boundary point k = (0.5, 0.5, 0)", "least_direct_gap_eV": 1.57, "least_direct_gap_at": "Γ", "band_gap_with_spin_orbit_eV": 1.19, "least_direct_gap_with_spin_orbit_eV": 1.35}, "structure": {"cell": {"a": 6.141, "c": 12.228}, "sites": [["Ga", "4a", 0, 0, 0], ["Al", "4b", 0, 0, 0.5], ["Sb", "8d", 0.2476, 0.25, 0.125]], "relaxed_in": "r²SCAN+rVV10", "starting_structure": "a calculated one from the Alexandria database"}, "ground_state": {"method": "r²SCAN+rVV10", "program": "dft", "energy_above_hull_meV_per_atom": 3, "band_gap_eV": 1.1, "band_gap_with_spin_orbit_eV": 0.89, "magnetic_order": "none"}, "run_times": {"this_property": ["HSE06 single point with band energies (8 atoms, 75 k-points, bands at 5 k-points): 25 s on 16 vCPUs (AMD EPYC).", "HSE06 single point (8 atoms, 16 k-points): 8 s on 16 vCPUs (AMD EPYC).", "HSE06+SOC single point (8 atoms, 16 k-points): 32 s on 16 vCPUs (AMD EPYC).", "Together these used 17 vCPU-minutes."]}}